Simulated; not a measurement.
{"formula": "YNi2Al3", "space_group": "P6/mmm", "property": "plasma frequency and Fermi velocity", "method": {"name": "r²SCAN", "program": "The DFT code and BoltzTraP2 26.3.1", "known_error": "In our tests on 28 metals, its plasma frequencies missed the measured ones by 13% in the median and were mostly too high, most of all in the magnets Fe and FeSn, at 1.7 and 2.6 times the measured."}, "notes": ["BoltzTraP2 interpolated the bands from 459 irreducible k-points. The sums over the Fermi surface are at 300 K, without spin–orbit coupling. The plasma frequency is Drude's, unscreened. All electrons are taken to have one mean free path λ, which isn't calculated. Correlations that make electrons heavier are left out."], "structure": {"cell": {"a": 8.979, "c": 4.042}, "sites": [["Y", "1a", 0, 0, 0], ["Y", "2d", "1/3", "2/3", 0.5], ["Ni", "6l", 0.1808, 0.3616, 0], ["Al", "3f", 0.5, 0, 0], ["Al", "6k", 0.297, 0, 0.5]], "relaxed_in": "r²SCAN", "starting_structure": "a calculated one from the Materials Project"}, "values": {"plasma_frequency_eV": 3.9, "rms_fermi_velocity_1e5_m_per_s": 4.91, "resistivity_times_mean_free_path_1e-16_ohm_m2": 17.9, "lowest_plasma_frequency_eV": 3.49, "highest_plasma_frequency_eV": 4.62, "resistivity_times_mean_free_path_along_best_axis_1e-16_ohm_m2": 14.1, "resistivity_times_mean_free_path_along_worst_axis_1e-16_ohm_m2": 20.7}, "ground_state": {"method": "r²SCAN", "program": "dft", "energy_above_hull_meV_per_atom": 0, "magnetic_order": "none"}, "notes_on_the_results": {"notes": ["The plasma frequency is 3.49 eV in the ab plane and 4.62 along c, with a root mean square of 3.90.", "The resistivity times λ is 20.7 × 10⁻¹⁶ Ω m² in the ab plane and 14.1 along c, with a harmonic mean of 17.9."]}, "run_times": {"this_property": ["r²SCAN single point with band energies, 7 runs (18 atoms, 250 k-points): from 10 s (bands at 90 k-points) to 48 s (bands at 459 k-points) on 16 vCPUs, summing to 3.5 min.", "BoltzTraP2, band interpolation and Boltzmann transport, 4 runs (18 atoms, 10 bands): from 4 s (42 irreducible k-points) to 8 s (459 irreducible k-points) on 4 vCPUs (Intel Xeon), summing to 22 s.", "Together these used 57 vCPU-minutes."]}}